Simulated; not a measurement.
{"formula": "In2SiF6", "space_group": "Fmmm", "property": "Seebeck coefficient against doping and temperature", "of": {"carriers": "holes"}, "method": {"name": "Boltzmann equation at a constant relaxation time, on r²SCAN's bands with spin–orbit coupling and without rVV10", "program": "The DFT code and BoltzTraP2 26.3.1", "known_error": "In our only tests with gaps over 1 eV in r²SCAN, on three oxides and TiCoSb, whose gaps reach 2.2 eV, it fell short of all 14 measured coefficients, typically by a third."}, "notes": ["BoltzTraP2 interpolated the bands from 299 k-points that symmetry leaves distinct, and misses further points near the edges by about 1 meV.", "Each mass is that of one parabolic band with as many holes and the same conductivity or Seebeck coefficient.", "The values without an axis are for grains of all orientations side by side.", "While one sign of carrier conducts, the coefficient depends on how the relaxation time changes with energy, and not on its length. The second set of values has scattering in proportion to the density of states, which in doped crystals missed measurements by more, nearly always falling short, and sometimes had the wrong sign.", "The highest power factor is sought among the dopings of 10¹⁷ to 10²¹ per cm³ that give the coefficient the carriers' own sign, and leave the Fermi level within 0.5 eV of the gap.", "Doping only moves the Fermi level in the static crystal's bands, which is crude at 10²¹ per cm³. Phonon drag and polarons are left out, and whether the crystal can be so doped or so heated isn't calculated.", "The remaining notes are on the crystal's structure and ground state.", "The gap of a halide in r²SCAN+rVV10 is typically 25 to 35% too narrow, by our tests."], "values": {"net_doping_per_cm3": [1e+18, 1e+19, 1e+20, 1e+21], "seebeck_coefficient_microvolt_per_K": {"300 K": [531, 334, 147, 34], "600 K": [611, 414, 220, 68], "900 K": [660, 462, 266, 98]}, "seebeck_coefficient_with_scattering_by_density_of_states_microvolt_per_K": {"300 K": [497, 301, 120, 16], "600 K": [575, 377, 185, 34], "900 K": [618, 420, 225, 54]}, "seebeck_coefficient_by_axis_microvolt_per_K": {"a": {"300 K": [534, 337, 150, 37], "600 K": [616, 418, 225, 74], "900 K": [668, 470, 275, 110]}, "b": {"300 K": [568, 370, 176, 42], "600 K": [645, 447, 250, 81], "900 K": [690, 492, 295, 113]}, "c": {"300 K": [526, 329, 142, 30], "600 K": [604, 406, 212, 59], "900 K": [649, 451, 256, 84]}}, "conductivity_over_relaxation_time_1e18_per_ohm_m_s": {"300 K": [0.033, 0.33, 3.3, 28], "600 K": [0.032, 0.32, 3.1, 27], "900 K": [0.03, 0.3, 3.0, 26]}, "conductivity_over_relaxation_time_by_axis_1e18_per_ohm_m_s": {"a": {"300 K": [0.039, 0.39, 3.9, 36], "600 K": [0.038, 0.38, 3.8, 35], "900 K": [0.037, 0.37, 3.7, 34]}, "b": {"300 K": [0.0047, 0.048, 0.56, 7.7], "600 K": [0.006, 0.061, 0.64, 7.6], "900 K": [0.0066, 0.067, 0.68, 7.4]}, "c": {"300 K": [0.056, 0.56, 5.4, 40], "600 K": [0.051, 0.51, 5.0, 39], "900 K": [0.047, 0.46, 4.5, 36]}}, "fermi_level_below_the_valence_band_top_eV": {"300 K": [-0.1, -0.04, 0.04, 0.27], "600 K": [-0.25, -0.13, 0.01, 0.26], "900 K": [-0.42, -0.24, -0.05, 0.24]}, "conductivity_mass_in_electron_masses": {"300 K": [0.85, 0.85, 0.86, 1.0], "600 K": [0.89, 0.89, 0.9, 1.0], "900 K": [0.94, 0.94, 0.95, 1.1]}, "seebeck_mass_in_electron_masses": {"300 K": [1.3, 1.3, 1.3, 1.1], "600 K": [1.2, 1.2, 1.2, 1.2], "900 K": [1.2, 1.2, 1.2, 1.2]}, "highest_power_factor_over_relaxation_time_1e10_W_per_m_K2_s": {"300 K": 7.1, "600 K": 17, "900 K": 28}, "doping_at_that_power_factor_per_cm3": {"300 K": 9e+19, "600 K": 2e+20, "900 K": 4e+20}, "seebeck_coefficient_at_that_power_factor_microvolt_per_K": {"300 K": 153, "600 K": 152, "900 K": 152}, "gap_of_these_bands_eV": 2.55}, "structure": {"cell": {"a": 6.041, "b": 7.084, "c": 13.273}, "sites": [["In", "8i", 0, 0, 0.3417], ["Si", "4a", 0, 0, 0], ["F", "8g", 0.2837, 0, 0], ["F", "16m", 0, 0.1666, 0.0906]], "relaxed_in": "r²SCAN+rVV10", "starting_structure": "a guess, made by putting other elements into another crystal's structure, and relaxing or resizing it with learned potentials"}, "ground_state": {"method": "r²SCAN+rVV10", "program": "dft", "energy_above_hull_meV_per_atom": 0, "magnetic_order": "none"}, "notes_on_the_results": {"notes": ["The bands have a gap of 2.55 eV, against a gap of 2.57 eV without spin–orbit coupling.", "Within 0.3 eV of their top, the valence bands have maxima at Γ (one valley).", "The remaining notes are on the crystal's structure and ground state.", "The crystal's relaxation began in space group C2/m with 9 atoms in the primitive cell, and ended within 0.03 Å of the higher symmetry of space group Fmmm."]}, "run_times": {"this_property": ["r²SCAN single point, 2 runs (9 atoms): 6 s (72 k-points) and 7 s (300 k-points) on 4 vCPUs (AMD EPYC).", "r²SCAN single point with band energies, 3 runs (9 atoms, 72 k-points): from 10 s (bands at 48 k-points) to 15 s (bands at 135 k-points) on 4 vCPUs (AMD EPYC), summing to 37 s.", "r²SCAN+SOC single point with band energies, 3 runs (9 atoms, 72 k-points): from 9 s (bands at 62 k-points) to 20 s (bands at 191 k-points) on 16 vCPUs (AMD EPYC), summing to 42 s.", "BoltzTraP2, band interpolation and Boltzmann transport (9 atoms, 3 bands, 299 irreducible k-points): 6 s on 4 vCPUs (AMD EPYC).", "BoltzTraP2, band interpolation and search for valleys (9 atoms, 3 bands, 299 irreducible k-points): 4 s on 4 vCPUs (AMD EPYC).", "Together these used 15 vCPU-minutes."]}}